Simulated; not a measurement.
{"formula": "PbInSbBr6", "space_group": "P-31c", "property": "Bader charges", "method": {"name": "r²SCAN+rVV10, with Bader's analysis of the density", "program": "our DFT code", "known_error": "In our tests on over 100 crystals, our DFT code's and VASP's mean charges of an element differed by 0.01 e in the median, and by about 0.3 e at most, in perchlorates, where our DFT code's match a calculation with all the electrons."}, "notes": ["A Bader charge is not an oxidation state: in a salt it's usually smaller, and in an alloy it also counts how the atoms share the space.", "Our own script averages the atoms' charges, and gives any maximum of the density on a bond between two like atoms of a non-metal or metalloid to those atoms.", "The values leave out spin–orbit coupling.", "The remaining notes are on the crystal's structure and ground state.", "Without spin–orbit coupling, the gap in r²SCAN+rVV10 of a compound of Pb, Bi or Po can be far wider than the real one, as it is in PbTe and Bi₂Te₃.", "With spin–orbit coupling a gap in r²SCAN+rVV10 is usually too narrow, so it needn't be nearer the real one than the gap without."], "structure": {"cell": {"a": 7.47, "c": 13.626}, "sites": [["Pb", "2c", "1/3", "2/3", 0.25], ["In", "2b", 0, 0, 0], ["Sb", "2d", "2/3", "1/3", 0.25], ["Br", "12i", 0.0218, 0.3708, 0.6273]], "relaxed_in": "r²SCAN+rVV10", "starting_structure": "a calculated one from the Alexandria database"}, "values": {"mean_charges_e": {"Pb": 1.21, "In": 0.79, "Sb": 1.42, "Br": -0.57}, "mean_basin_volumes_Å3": {"Pb": 25.6, "In": 30.7, "Sb": 20.6, "Br": 40.8}}, "ground_state": {"method": "r²SCAN+rVV10", "program": "our DFT code", "energy_above_hull_meV_per_atom": 130, "magnetic_order": "none"}, "notes_on_the_results": {"notes": ["The basins leave out 2% of the cell, where the density is under 0.001 electrons per bohr³."]}, "run_times": {"this_property": ["Our DFT code, r²SCAN+rVV10 single point with Bader charges (18 atoms, 75 k-points): 9 s on 16 vCPUs (Intel Xeon)."]}}